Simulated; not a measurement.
{"formula": "CsErZnSe3", "space_group": "Cmcm", "property": "large polarons", "method": {"name": "r²SCAN+rVV10, by Fröhlich's model and Feynman's solution of it, from the band masses, the Born charges and the vibrations at Γ, with the response to a field in r²SCAN", "program": "our DFT code", "known_error": "In our tests on six simple semiconductors and halides, the electrons' coupling lay within 20% of the value that follows from measurements in five (listed by Devreese, arXiv:cond-mat/0004497) and was half of it in CuCl (whose measured phonon we took from memory), and holes, edges of d or f bands and compounds of Pb, Bi or Po weren't tested; none of those tests used our PAW files with 4f in the core."}, "notes": ["Spin–orbit coupling is left out. Where an edge is made of the levels of Se, other than s levels, it can change that carrier's mass severalfold, and the other values change with the mass.", "With 4f held in the core, the band edges are those of the other electrons, and the real crystal may have a 4f level between them.", "Masses are in electron masses, at the polar phonons' energy from each band edge, and α is the Fröhlich coupling. The model leaves out short-range forces, which can trap a carrier whatever its α.", "Here k is in the reciprocal vectors of the cell that is given.", "The remaining notes are on the crystal's structure and ground state.", "Er is calculated as trivalent, with its 4f electrons held in the core, so their moment and levels are left out. Its PAW file is pslibrary's, regenerated with an added f projector that was set by agreement with VASP.", "The gap in r²SCAN+rVV10 is usually too narrow, but the 4f levels that are left out, above all Pr's and Tb's, can really lie inside a wide gap, and make the real one narrower still."], "values": {"electron_frohlich_coupling": 2.09, "electron_polaron_binding_meV": 45, "electron_polaron_mass_m_e": 0.91, "hole_frohlich_coupling": 2.23, "hole_polaron_binding_meV": 48, "hole_polaron_mass_m_e": 1.1, "mean_longitudinal_polar_phonon_meV": 21}, "structure": {"cell": {"a": 4.092, "b": 15.799, "c": 10.8}, "sites": [["Cs", "4c", 0, 0.2587, 0.25], ["Er", "4a", 0, 0, 0], ["Zn", "4c", 0, 0.5407, 0.25], ["Se", "4c", 0, 0.946, 0.25], ["Se", "8f", 0, 0.3817, 0.5564]], "relaxed_in": "r²SCAN+rVV10", "starting_structure": "a measured one from the Crystallography Open Database"}, "ground_state": {"method": "r²SCAN+rVV10", "program": "our DFT code", "energy_above_hull_meV_per_atom": 0, "magnetic_order_without_4f_moments": "none"}, "notes_on_the_results": {"notes": ["ε∞ is 5.06 and ε₀ is 10.3, and 1/ε∞ − 1/ε₀, as a mean over directions, is 0.0994. The longitudinal polar modes that screen most lie between 12 and 30 meV.", "Electrons, at the zone-boundary point k = (0, 1, 0): the conductivity mass is 0.53, and α uses ⟨√m⟩² = 0.67. Summed over the polar modes, α is 2.09, and with a mean phonon of 21 meV the length √(ħ/2mω) is 16.4 Å. The polaron is bound by 45.4 meV, and its mass is 0.91. With the band's anisotropy, the coupling is taken to add to the polaron's mass as α = 2.66 would in a round band. By direction and band, the masses run from about 0.24 to 1.5 or more, so one mass stands for them only roughly. Another valley at Γ, 0.06 eV further from the gap, is left out.", "Holes, at Γ: the conductivity mass is 0.52, and α uses ⟨√m⟩² = 0.76. Summed over the polar modes, α is 2.23, and with a mean phonon of 21 meV the length √(ħ/2mω) is 15.4 Å. The polaron is bound by 48.3 meV, and its mass is 1.1. With the band's anisotropy, the coupling is taken to add to the polaron's mass as α = 3.36 would in a round band. By direction and band, the masses run from about 0.19 to 2.7 or more, so one mass stands for them only roughly."]}, "run_times": {"this_property": ["Our DFT code, r²SCAN+rVV10 finite-difference Γ-point phonons with their ground state (12 atoms, 81 k-points): 7.8 min on 16 vCPUs (AMD EPYC).", "Our DFT code, r²SCAN DFPT permittivity and Born charges with their ground state (12 atoms, 81 k-points, 768-point k-mesh for the field's response in a reduced basis): 7.6 min on 16 vCPUs (Intel Xeon).", "Our DFT code, r²SCAN+rVV10 single point with band energies, 2 runs (12 atoms, 48 k-points, bands at 56 k-points): 11 to 12 s each on 16 vCPUs (AMD EPYC).", "Our DFT code, r²SCAN+rVV10 single point with band energies, 2 runs (12 atoms, 48 k-points, bands at 4 k-points): 13 to 14 s each on 4 vCPUs (AMD EPYC).", "Together these used 4.2 vCPU-hours."]}}